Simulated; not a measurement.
{"formula": "CaLa2Co2", "space_group": "Cmmm", "property": "electric field gradients and quadrupole couplings", "method": {"name": "r²SCAN", "program": "dft", "known_error": "In our tests on 74 crystals, none a known magnet or with a U, 83 quadrupole couplings lay typically 10% from the measured ones, but small ones can be far off, and in four salts with nearly degenerate d orbitals Fe's Mössbauer splittings were mostly 1.6 to 3 times too large."}, "notes": ["The gradients are for atoms at rest. Vzz is the tensor's principal value of largest size. A coupling is the size of eQVzz/h, for the isotope's tabulated quadrupole moment Q (Stone, IAEA, INDC(NDS)-0833, 2021).", "The gradients are those of the magnetic state, whose order, uneven filling of the orbitals or slight distortion can give a site a gradient or an asymmetry that the structure's symmetry forbids. Where it makes a site's atoms differ, the largest is given. An NQR line leaves out the hyperfine field of that order, which would split it.", "The remaining notes are on the crystal's structure and ground state.", "r²SCAN puts the magnetic metals Cr, Fe and Co too low in energy beside many of their compounds, so one that has been made can seem unstable, most of all where that element is among its competing phases.", "r²SCAN can give a metal moments that are too large, or that the real one lacks, and can choose the wrong order."], "caution": "Some of these results are doubtful; see the notes after them.", "values": {"sites": {"Ca": {"Vzz_1e21_V_per_m2": 0.59, "asymmetry": 0.55, "isotope": "43Ca", "quadrupole_coupling_size_MHz": 0.578, "highest_NQR_line_MHz": 0.12}, "La": {"Vzz_1e21_V_per_m2": -2.91, "asymmetry": 0.23, "isotope": "139La", "quadrupole_coupling_size_MHz": 14.5, "highest_NQR_line_MHz": 3.09}, "Co": {"Vzz_1e21_V_per_m2": -1.93, "asymmetry": 0.49, "Vzz_axis": "along b", "isotope": "59Co", "quadrupole_coupling_size_MHz": 19.6, "highest_NQR_line_MHz": 4.1}}}, "structure": {"cell": {"a": 4.006, "b": 17.764, "c": 4.074}, "sites": [["Ca", "2a", 0, 0, 0], ["La", "4j", 0, 0.343, 0.5], ["Co", "4i", 0, 0.2206, 0]], "relaxed_in": "r²SCAN", "starting_structure": "a calculated one from the Alexandria database"}, "ground_state": {"method": "r²SCAN", "program": "dft", "energy_above_hull_meV_per_atom": 84, "magnetic_order": "antiferromagnetic"}, "notes_on_the_results": {"notes": ["By Löwdin's projections, Co's d orbitals hold 7.82 electrons, and dxy + dx²−y² − (dxz + dyz)/2 − dz² is −0.07, with z along the axis of Vzz. These counts move charge from anions to cations, so they compare only between sites with like neighbours, and to about 0.03 electron. A positive imbalance makes Vzz more positive, but uneven p orbitals, which aren't counted, often outweigh it.", "At Ca and La, a coarser mesh of k-points may change the gradient by up to a quarter, or by 0.04 × 10²¹ V/m² where it is small."]}, "run_times": {"this_property": ["r²SCAN single point with electric field gradients, 2 runs (10 atoms, spin-polarised): 60 s (640 k-points) and 1.9 min (1,440 k-points) on 16 vCPUs (AMD EPYC).", "r²SCAN single point (10 atoms, 288 k-points, spin-polarised): 43 s on 16 vCPUs (AMD EPYC).", "Together these used 58 vCPU-minutes."]}}